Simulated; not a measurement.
{"material": "amorphous SiO₂/largely crystalline HfO₂ with an oxide layer of 75% Be and 25% Mg", "family": "dipole layers between amorphous silica and largely crystalline hafnia", "design": {"dopant": "Be", "codopant": "Mg", "share": 25}, "added_cations_1e14_per_cm2": {"Be": 5.44, "Mg": 1.81}, "method": "Learned potentials made this structure. NEP89 quenched the two films, and PET-MAD relaxed them, and then, with every mass set to 25 u, melted the middle of the stack at 5000 K, held it at 3200 K for 4.5 ps, cooled it to 1400 K in 9 ps and then to 100 K, and relaxed it. r²SCAN at 500 eV (PAW, Γ point, dipole correction) then relaxed it for up to 12 steps, towards 0.12 eV/Å. Atoms tagged 0 stayed where the potentials put them, and those tagged 2 moved as one body. The undoped stacks' and crystalline oxides' values were calculated beforehand in the DFT code, with the same PAW files. A threshold shift is the vacuum step of a blank, which is the same stack with a layer of HfO₂, less this stack's.", "check_against_measurements": "This method missed its check: for six elements, differences between mean shifts were 0.32 V off, where 0.25 was allowed and predicting no change gives 0.44. That supports a large change's direction, and not its size. The other quantities are unchecked. No measured shift was compared for Be.", "limits": "There is no silicon channel, gate metal or fixed charge, and the layer was put at the interface by hand. The potentials have no explicit long-range electrostatics. PET-MAD's energies favour large dipoles more than r²SCAN's do, so it probably exaggerates differences between layers. The slab's free faces can set its gap. The melt's height is fixed by an assumed volume for each oxide, which the added thickness mostly repeats.", "note": "This is one small glass. Its step scatters from glass to glass by 0.6 to 1.2 V, depending on the layer, so only the mean of many is a prediction. A state's shares are as the DFT code divides it among the atoms, and another division would give other shares.", "zero_of_the_shifts": "The blank only adds HfO₂ to HfO₂, which should shift nothing, yet its vacuum step lies 0.26 ± 0.05 V from that of the stack with no layer, for an unknown cause. So the zero of these shifts is unsure by about that much, and those from the blank were mostly more negative than the measured ones.", "threshold_shift_of_all_cells_V": {"mean": 0.016, "standard_error": 0.08, "cells": 127, "mean_from_the_stack_with_no_layer": 0.277}, "r2SCAN": {"vacuum_step_hafnia_less_silica_eV": -1.316, "slab_gap_eV": 3.971, "highest_filled_state_shares": {"O": 0.94, "Si": 0.04, "Hf": 0.0, "Be": 0.01, "Mg": 0.01}, "lowest_empty_state_shares": {"O": 0.39, "Si": 0.0, "Hf": 0.61, "Be": 0.0, "Mg": 0.0}, "threshold_shift_V": 0.432, "largest_force_left_eV_per_angstrom": 0.112, "dopants": {"Be": {"effective_coordination_number": 3.13, "oxygen_bond_angstrom": 1.558, "share_of_its_oxygens_on_Si": 0.14, "share_of_its_oxygens_on_Hf": 0.71}, "Mg": {"effective_coordination_number": 4.55, "oxygen_bond_angstrom": 2.087, "share_of_its_oxygens_on_Si": 0.56, "share_of_its_oxygens_on_Hf": 0.56}}, "Si_O_Si_bridges": 43, "oxygens_on_one_Si": 10, "O_O_bonds": 0}, "structure_from_the_learned_potentials": {"cell_angstrom": [10.5, 10.5, 28.0], "elements": "O Si O O O O Si O O O Si O O Si O O Si Si Si O O Si O O O Si Si O Si O O O Si O O Si Si O O Si O Si O Si O O O O Si Si O O Si O O Si O O Si O O O O O O O Si O O O Si O O O Hf O O O O O Hf O O Hf O O Hf O O O Hf O O O Hf O O O Hf O Hf O O O O O O O O O O O Hf O O Hf Hf Hf O O Hf O O Hf Hf Hf Hf Hf Hf Hf O O O Hf Hf Hf O O O O O O Hf O Be O O Be Be O Be Be O O Mg Mg O O O Be", "tags": "0100100010110011011101001011001101001001100010000001001000010111011011111122122211121122122121122121112221121222221121222221212221111111211112121111111111111111", "positions_angstrom": [[7.891, 5.193, 6.582], [9.154, 3.11, 10.008], [6.822, 0.282, 8.312], [1.609, 0.13, 8.262], [1.343, 4.695, 12.335], [0.536, 1.276, 6.141], [8.693, 3.921, 7.246], [8.406, 7.182, 8.283], [10.486, 3.973, 14.539], [0.491, 7.145, 8.176], [8.627, 5.549, 11.426], [8.022, 1.941, 9.991], [2.058, 3.404, 5.632], [9.74, 7.282, 9.222], [9.711, 6.198, 10.41], [6.78, 8.667, 10.24], [4.563, 2.6, 8.52], [1.175, 8.525, 11.044], [1.444, 4.299, 13.905], [7.179, 6.006, 10.791], [5.439, 8.671, 8.015], [10.371, 10.076, 13.38], [3.94, 5.146, 5.493], [1.858, 6.798, 5.902], [2.529, 5.745, 10.227], [4.308, 0.776, 6.192], [6.156, 7.263, 10.906], [0.966, 9.754, 12.151], [6.03, 9.64, 9.166], [7.02, 7.79, 6.109], [3.91, 1.34, 12.272], [1.873, 5.668, 14.721], [7.302, 1.797, 8.578], [10.302, 8.56, 10.127], [4.41, 7.724, 5.747], [0.564, 7.515, 6.579], [3.733, 2.044, 13.736], [9.622, 7.086, 5.951], [4.414, 2.258, 5.443], [2.359, 5.87, 11.848], [8.941, 9.51, 12.902], [1.221, 1.483, 9.064], [6.127, 2.892, 8.618], [3.434, 6.524, 6.229], [6.039, 7.537, 12.508], [3.928, 3.719, 7.566], [5.436, 10.142, 5.834], [4.317, 1.161, 7.784], [8.194, 6.815, 6.703], [3.628, 3.622, 5.977], [8.135, 2.38, 7.294], [1.48, 7.308, 12.153], [0.884, 2.815, 6.561], [3.536, 6.479, 7.839], [10.427, 2.115, 9.822], [1.424, 10.497, 6.64], [8.848, 4.271, 8.807], [2.868, 0.084, 5.904], [5.616, 8.594, 6.398], [8.957, 3.947, 11.36], [0.703, 9.109, 6.322], [9.654, 8.511, 17.792], [3.684, 5.913, 12.691], [4.85, 10.466, 10.106], [10.112, 3.799, 6.473], [4.095, 2.576, 10.034], [3.31, 6.931, 9.433], [1.507, 2.741, 8.077], [4.79, 7.02, 10.099], [7.749, 7.57, 15.068], [3.781, 1.118, 10.686], [2.452, 8.294, 9.968], [1.504, 9.799, 17.838], [4.666, 7.012, 16.265], [10.188, 0.551, 21.027], [8.441, 9.934, 20.74], [0.866, 1.399, 16.495], [6.689, 9.612, 22.552], [8.439, 7.211, 20.548], [8.436, 1.961, 20.541], [9.764, 2.385, 15.498], [2.428, 2.993, 13.989], [2.737, 3.156, 18.469], [4.938, 8.465, 22.13], [1.665, 7.384, 16.544], [8.78, 0.771, 16.618], [1.437, 8.467, 22.133], [1.437, 4.688, 20.743], [6.434, 8.189, 18.2], [4.937, 9.935, 20.738], [8.437, 3.212, 22.127], [3.645, 8.291, 18.602], [8.438, 4.686, 20.741], [6.228, 5.291, 14.89], [1.734, 7.869, 18.435], [3.189, 1.92, 22.497], [3.192, 7.171, 22.505], [4.842, 4.481, 17.385], [6.688, 5.8, 21.032], [7.96, 3.408, 15.28], [7.278, 8.717, 13.583], [5.896, 9.959, 14.014], [4.936, 4.687, 20.742], [6.684, 7.172, 22.5], [6.687, 1.92, 22.495], [3.013, 5.864, 18.859], [4.732, 1.875, 16.696], [4.934, 7.212, 20.545], [1.134, 4.867, 17.226], [4.936, 1.961, 20.541], [10.184, 1.918, 22.5], [1.437, 9.936, 20.74], [3.187, 0.551, 21.026], [1.434, 7.214, 20.551], [0.394, 9.202, 14.728], [8.37, 1.859, 18.337], [8.439, 8.464, 22.131], [4.761, 2.668, 18.488], [3.186, 9.613, 22.553], [1.434, 1.963, 20.543], [4.936, 3.212, 22.127], [10.189, 9.611, 22.556], [10.185, 7.169, 22.509], [8.191, 5.591, 14.871], [10.187, 5.802, 21.035], [1.578, 1.416, 18.365], [1.436, 3.214, 22.129], [6.69, 0.549, 21.025], [3.186, 5.802, 21.034], [8.383, 7.014, 18.318], [8.93, 5.765, 16.762], [3.485, 0.726, 18.9], [6.566, 0.591, 18.924], [5.988, 3.508, 15.839], [4.944, 6.456, 18.133], [5.168, 9.662, 18.441], [6.687, 4.36, 22.555], [6.744, 5.825, 18.922], [3.7, 8.449, 14.39], [10.186, 0.84, 18.944], [3.589, 0.644, 14.609], [10.187, 4.359, 22.557], [10.372, 9.936, 16.627], [3.186, 4.36, 22.557], [2.266, 4.605, 18.224], [8.72, 5.994, 12.963], [6.762, 2.952, 17.838], [4.26, 0.638, 15.986], [4.219, 8.392, 15.862], [10.156, 1.066, 13.992], [10.07, 4.848, 17.653], [4.388, 9.828, 14.077], [10.022, 5.916, 18.954], [5.032, 2.843, 14.226], [1.833, 7.746, 14.348], [4.789, 6.535, 14.125], [4.572, 9.756, 16.543], [9.599, 3.244, 17.573], [2.195, 1.056, 10.33], [1.54, 5.894, 16.202]]}, "structure_after_r2SCAN": {"cell_angstrom": [10.5, 10.5, 28.0], "elements": "O Si O O O O Si O O O Si O O Si O O Si Si Si O O Si O O O Si Si O Si O O O Si O O Si Si O O Si O Si O Si O O O O Si Si O O Si O O Si O O Si O O O O O O O Si O O O Si O O O Hf O O O O O Hf O O Hf O O Hf O O O Hf O O O Hf O O O Hf O Hf O O O O O O O O O O O Hf O O Hf Hf Hf O O Hf O O Hf Hf Hf Hf Hf Hf Hf O O O Hf Hf Hf O O O O O O Hf O Be O O Be Be O Be Be O O Mg Mg O O O Be", "tags": "0100100010110011011101001011001101001001100010000001001000010111011011111122122211121122122121122121112221121222221121222221212221111111211112121111111111111111", "positions_angstrom": [[7.891, 5.193, 6.582], [9.155, 3.094, 9.994], [6.822, 0.282, 8.312], [1.609, 0.13, 8.262], [1.358, 4.399, 12.116], [0.536, 1.276, 6.141], [8.693, 3.921, 7.246], [8.406, 7.182, 8.283], [10.418, 3.732, 14.294], [0.491, 7.145, 8.176], [8.633, 5.526, 11.327], [8.021, 1.93, 9.987], [2.058, 3.404, 5.632], [9.74, 7.282, 9.222], [9.765, 6.148, 10.36], [6.759, 8.634, 10.238], [4.563, 2.6, 8.52], [1.207, 8.351, 11.023], [1.406, 3.999, 13.687], [7.219, 5.958, 10.627], [5.439, 8.671, 8.015], [10.423, 9.81, 13.315], [3.94, 5.146, 5.493], [1.858, 6.798, 5.902], [2.528, 5.611, 10.093], [4.308, 0.776, 6.192], [6.172, 7.184, 10.835], [1.066, 9.542, 12.144], [6.03, 9.64, 9.166], [7.02, 7.79, 6.109], [3.928, 1.117, 12.205], [1.858, 5.361, 14.48], [7.302, 1.797, 8.578], [10.312, 8.522, 10.146], [4.41, 7.724, 5.747], [0.564, 7.515, 6.579], [3.691, 1.763, 13.665], [9.622, 7.086, 5.951], [4.414, 2.258, 5.443], [2.359, 5.621, 11.71], [8.998, 9.207, 12.872], [1.221, 1.483, 9.064], [6.127, 2.892, 8.618], [3.434, 6.524, 6.229], [6.066, 7.292, 12.455], [3.928, 3.719, 7.566], [5.436, 10.142, 5.834], [4.317, 1.161, 7.784], [8.194, 6.815, 6.703], [3.628, 3.622, 5.977], [8.135, 2.38, 7.294], [1.481, 7.058, 12.059], [0.884, 2.815, 6.561], [3.536, 6.479, 7.839], [10.419, 2.1, 9.806], [1.424, 10.497, 6.64], [8.848, 4.271, 8.807], [2.868, 0.084, 5.904], [5.616, 8.594, 6.398], [8.948, 3.926, 11.348], [0.703, 9.109, 6.322], [9.837, 8.072, 17.705], [3.697, 5.606, 12.525], [4.828, 10.41, 10.051], [10.112, 3.799, 6.473], [4.102, 2.528, 10.036], [3.32, 6.849, 9.415], [1.507, 2.741, 8.077], [4.797, 6.933, 10.066], [7.83, 7.216, 15.09], [3.767, 1.048, 10.627], [2.471, 8.192, 9.956], [1.661, 9.399, 17.607], [4.704, 6.616, 16.032], [10.333, 0.043, 20.76], [8.585, 9.427, 20.474], [0.951, 1.032, 16.294], [6.833, 9.105, 22.285], [8.584, 6.703, 20.281], [8.58, 1.454, 20.274], [9.87, 2.069, 15.323], [2.34, 2.667, 13.87], [2.881, 2.713, 18.204], [5.082, 7.958, 21.862], [1.754, 6.996, 16.344], [8.849, 0.43, 16.386], [1.581, 7.959, 21.866], [1.581, 4.181, 20.476], [6.557, 7.739, 17.947], [5.082, 9.428, 20.471], [8.582, 2.705, 21.86], [3.764, 7.857, 18.403], [8.583, 4.178, 20.474], [6.355, 4.944, 14.698], [1.833, 7.473, 18.227], [3.333, 1.412, 22.23], [3.337, 6.664, 22.238], [4.943, 4.068, 17.157], [6.832, 5.292, 20.765], [8.045, 3.044, 15.12], [7.374, 8.358, 13.585], [5.964, 9.608, 13.946], [5.08, 4.18, 20.475], [6.829, 6.664, 22.233], [6.831, 1.413, 22.228], [3.144, 5.404, 18.603], [4.979, 1.432, 16.495], [5.078, 6.705, 20.278], [1.281, 4.418, 16.946], [5.08, 1.454, 20.274], [10.328, 1.411, 22.233], [1.582, 9.429, 20.473], [3.332, 0.043, 20.759], [1.579, 6.707, 20.284], [0.434, 8.935, 14.652], [8.461, 1.47, 18.12], [8.584, 7.957, 21.864], [4.897, 2.22, 18.282], [3.331, 9.105, 22.286], [1.578, 1.456, 20.276], [5.081, 2.705, 21.86], [10.334, 9.104, 22.289], [10.329, 6.662, 22.242], [8.31, 5.234, 14.697], [10.332, 5.295, 20.768], [1.728, 0.985, 18.12], [1.58, 2.707, 21.862], [6.834, 0.042, 20.758], [3.331, 5.295, 20.767], [8.511, 6.568, 18.072], [9.111, 5.349, 16.534], [3.644, 0.288, 18.642], [6.72, 0.123, 18.667], [6.085, 3.162, 15.656], [5.06, 6.036, 17.891], [5.294, 9.21, 18.188], [6.831, 3.853, 22.288], [6.883, 5.375, 18.657], [3.72, 8.124, 14.191], [10.301, 0.342, 18.648], [3.636, 0.326, 14.483], [10.331, 3.852, 22.29], [10.421, 9.589, 16.572], [3.33, 3.853, 22.29], [2.435, 4.161, 17.92], [8.697, 6.026, 12.851], [6.874, 2.589, 17.716], [4.438, 0.238, 15.781], [4.239, 7.998, 15.647], [10.231, 0.836, 13.792], [10.224, 4.426, 17.433], [4.44, 9.492, 13.917], [10.173, 5.452, 18.709], [4.955, 2.626, 14.122], [1.846, 7.456, 14.22], [4.862, 6.168, 13.925], [4.636, 9.335, 16.332], [9.717, 2.855, 17.402], [2.173, 1.052, 10.328], [1.614, 5.52, 15.975]]}, "run_times": ["melt and quench of 2 cells with the learned potential PET-MAD, 64 runs (160 atoms): 1,995 to 9,053 s each on 4 vCPUs (AMD EPYC, Intel Xeon).", "r²SCAN relaxation, 128 runs (160 atoms): 138 to 1,126 s each on 16 vCPUs (AMD EPYC, Intel Xeon).", "HSE06 single point, 4 runs (160 atoms): 583 to 738 s each on 16 vCPUs (Intel Xeon)."]}